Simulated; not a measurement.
{"formula": "Rb2Ag2SnTe4", "space_group": "Fmm2", "property": "electric field gradients and quadrupole couplings", "method": {"name": "r²SCAN+rVV10", "program": "dft", "known_error": "In our tests on 74 crystals, 83 quadrupole couplings of various elements lay typically 10% from the measured ones, and within 25% four times in five, though small ones can be far off."}, "notes": ["The gradients are for atoms at rest. Vzz is the tensor's principal value of largest size. A coupling is the size of eQVzz/h, for the isotope's tabulated quadrupole moment Q (Stone, IAEA, INDC(NDS)-0833, 2021). A site's number counts its element's sites in the structure's order.", "Spin–orbit coupling is left out, which can move the gradients at and beside Sn and Te. In our tests it moved some heavy elements' by next to nothing, and Bi's in Bi₂Se₃ by over half.", "The remaining notes are on the crystal's structure and ground state.", "r²SCAN+rVV10 puts Cu's and Ag's filled d levels too high, so such a compound's gap is typically 0.6 to 1.1 eV too narrow, and can close."], "structure": {"cell": {"a": 12.515, "b": 12.537, "c": 7.62}, "sites": [["Rb", "8b", 0.25, 0.25, 0], ["Ag", "8d", 0.1137, 0, 0.092], ["Sn", "4a", 0, 0, 0.5175], ["Te", "8c", 0, 0.1695, 0.2788], ["Te", "8d", 0.1749, 0, 0.7414]], "relaxed_in": "r²SCAN+rVV10", "starting_structure": "a calculated one, made by putting other elements into a structure from the Materials Project or the Crystallography Open Database and relaxing it with the learned potential PET-OMat"}, "values": {"sites": {"Rb": {"Vzz_1e21_V_per_m2": 4.18, "asymmetry": 0.18, "Vzz_axis": "along c (towards a neighbouring Rb)", "isotope": "87Rb", "quadrupole_coupling_size_MHz": 13.5, "highest_NQR_line_MHz": 6.79}, "Ag": {"Vzz_1e21_V_per_m2": -3.49, "asymmetry": 0.19}, "Sn": {"Vzz_1e21_V_per_m2": -0.89, "asymmetry": 0.59}, "Te1": {"Vzz_1e21_V_per_m2": 42.9, "asymmetry": 0.39}, "Te2": {"Vzz_1e21_V_per_m2": 46.6, "asymmetry": 0.76}}}, "ground_state": {"method": "r²SCAN+rVV10", "program": "dft", "energy_above_hull_meV_per_atom": 0, "magnetic_order": "none"}, "run_times": {"this_property": ["r²SCAN+rVV10 single point with electric field gradients (9 atoms, 5×5×5 k-mesh): 28 s on 4 vCPUs (AMD EPYC)."]}}